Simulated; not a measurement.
{"formula": "Ga2Se3", "space_group": "Cc", "property": "relaxed structure and formation energy", "method": {"name": "r²SCAN", "program": "our DFT code", "known_error": "On compounds other than oxides and halides in our tests, it missed measured formation enthalpies by 0.06 eV per atom and volumes by 1.6% on average. Its competing phases and elements may have used one too. Put on one zero, their energies agreed within 0.13 meV per atom in nine of ten, but about one magnetic run in fifty ended in another state."}, "notes": ["A learned potential took the relaxation's first steps, and DFT finished it. No distortion of lower symmetry was looked for, except any that an order of spins or orbitals brings, so the crystal may be unstable against one.", "The hull is built from a list of measured and predicted phases of these elements, in the same method. Most of those were relaxed by a learned potential and then loosely by DFT, which in a few left the potential's cell as it was.", "A label such as Ga1 counts that element's sites, in the structure's order.", "The formation energy is relative to α-Ga and trigonal Se.", "The gap in r²SCAN is typically 20 to 30% too narrow, by our tests."], "structure": {"cell": {"a": 6.727, "b": 11.829, "c": 6.696, "beta": 108.6}, "sites": [["Ga", "4a", 0, 0.085, 0], ["Ga", "4a", 0.032, 0.2514, 0.5036], ["Se", "4a", 0.1342, 0.4146, 0.3631], ["Se", "4a", 0.145, 0.2565, 0.8898], ["Se", "4a", 0.1617, 0.0782, 0.3849]], "relaxed_in": "r²SCAN", "before_relaxation": {"source": "a measured one from the Crystallography Open Database", "space_group": "Cc", "cell": {"a": 6.66, "b": 11.65, "c": 6.66, "beta": 108.12}, "sites": [["Ga", "4a", 0, 0.0798, 0], ["Ga", "4a", 0.0301, 0.2568, 0.5033], ["Se", "4a", 0.1312, 0.4207, 0.3632], ["Se", "4a", 0.1411, 0.2572, 0.8927], ["Se", "4a", 0.1678, 0.0818, 0.3884]]}}, "values": {"formation_energy_eV_per_atom": -0.704, "energy_above_hull_meV_per_atom": 0, "cohesive_energy_eV_per_atom": 3.36, "band_gap_eV": 1.62, "gap_is_direct": true, "least_direct_gap_eV": 1.62, "density_g_per_cm3": 4.95, "volume_Å3_per_atom": 25.25, "magnetic_order": "none", "dimensions_of_bonding": 3, "is_polar": true, "nearest_neighbours_Å": {"Ga–Se": 2.34}, "neighbours": {"Ga1": "4 Se (1 at 2.34 and 3 at 2.46 Å) [GaSe₄ tetrahedron, angles 102 to 118°]", "Ga2": "4 Se at 2.34 to 2.47 Å [GaSe₄ tetrahedron, angles 106 to 112°]", "Se1": "2 Ga at 2.34 Å (105° apart)", "Se2": "3 Ga (1 at 2.45, 1 at 2.46 and 1 at 2.47 Å)", "Se3": "3 Ga at 2.46 Å"}, "shortest_distances_of_other_pairs_Å": {"Ga–Ga": 3.7}, "lowest_mixture_of_other_formulas": [{"formula": "Ga7Se10", "space_group": "R32", "share_of_atoms": 0.971, "formation_energy_eV_per_atom": -0.703, "structure_is_by_analogy": true}, {"formula": "Se", "share_of_atoms": 0.029}], "energy_above_that_mixture_meV_per_atom": -21}, "measured": ["Measured at an unlisted temperature: a = 6.660 Å, b = 11.650 Å, c = 6.660 Å and β = 108.12° (Acta Crystallographica C 39, 968, 1983; COD 2020137). The relaxed volume is 2.8% larger. In the measured cell, the relaxed fractional coordinates put every atom within 0.08 Å of its measured place.", "The measured band gap is 2.28 eV, at an unstated temperature, by optical absorption, taken here to be of the form with space group Cc (Hanada et al., Transactions of the Materials Research Society of Japan, 1996).", "A measured gap includes the effects of vibrations and of spin–orbit coupling, which usually narrow it, and an optical one is lower again by the exciton's binding. Where the gap is indirect, a value that isn't said to be direct or indirect may be the lowest direct gap.", "Measured: band gap 2.04 eV (β, 77 K, indirect, electroabsorption).", "Measured: band gap 1.98 eV (β, 300 K, electrical).", "Measured on Ga2Se3 (phase not stated): cohesive energy 3.37 eV per atom (heats of formation).", "Measured on Ga2Se3 (cubic, F-43m): formation enthalpy -408.8 kJ/mol (298 K).", "Measured on Ga2Se3 (phase not stated): formation enthalpy -406 kJ/mol (298 K, emf cell).", "Measured: volume 24.56 Å³/atom (diffraction)."], "notes_on_the_results": {"notes": ["Through its 4 Se, each Ga shares corners with 7 Ga (Ga–Se–Ga 103 to 111°).", "Only estimates put some other structures of this formula higher, so one may still be lower. They rest partly on a stored DFT result in VASP's r²SCAN, shifted by a fit to the scale of our DFT code's r²SCAN, and partly on a structure that a learned potential relaxed, and DFT didn't. The nearest are in space groups Imm2 and P6_122, and are estimated to lie about 5 and 30 meV per atom higher.", "The relaxed crystal is itself among the listed phases, one from the Materials Project, and the Materials Project or the COD lists a sample in its space group.", "No moments survive from a start with parallel spins.", "The band gap is direct, at Γ."]}, "run_times": {"relaxation_and_ground_state": ["Our DFT code, r²SCAN single point, 2 runs (10 atoms): 22 s (36 k-points, spin-polarised) and 80 s (180 k-points) on 4 vCPUs.", "Our DFT code, r²SCAN relaxation (10 atoms, 36 k-points, 5 steps): 20 s on 4 vCPUs (Intel Xeon 6975P-C).", "Our DFT code, r²SCAN single point with band energies, 2 runs (10 atoms, 36 k-points): 6 s (bands at 5 k-points) and 14 s (bands at 68 k-points) on 4 vCPUs (AMD EPYC).", "Together these used 9.5 vCPU-minutes."]}}